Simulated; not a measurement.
{"formula": "Rb2SnSi3O9", "space_group": "P6_3/m", "property": "vacancy", "of": {"defect": "Rb vacancy", "charge": 0}, "method": {"name": "r²SCAN supercell, relaxed in a fixed cell", "program": "dft", "known_error": "In 25 pure metals the vacancy's energy was 0.3 eV from the measured one on average and up to 1.1 eV off, and five vacancies other than O's in compounds with a gap were 0.2 to 1.1 eV too low; no alloy or metallic compound was checked, and of magnetic compounds only two oxides, whose O vacancies were 0.3 and 0.9 eV too high."}, "notes": ["It is in a supercell of 90 atoms that repeats every 10.1 Å.", "In the compound the chemical potential of Rb is at most its element's, and wherever it is lower, the vacancy costs less by as much.", "Only the neutral defect was calculated, though in a crystal with a gap a charged one may cost less.", "The values leave out spin–orbit coupling.", "The remaining notes are on the crystal's structure and ground state.", "The gap in r²SCAN is typically 20 to 30% too narrow, by our tests."], "caution": "Some of these results are doubtful; see the notes after them.", "structure": {"cell": {"a": 7.002, "c": 10.079}, "sites": [["Rb", "4f", "1/3", "2/3", 0.0595], ["Sn", "2b", 0, 0, 0], ["Si", "6h", 0.3834, 0.1369, 0.25], ["O", "6h", 0.4959, 0.4073, 0.25], ["O", "12i", 0.0322, 0.7769, 0.6141]], "relaxed_in": "r²SCAN", "starting_structure": "a measured one from the Crystallography Open Database"}, "values": {"formation_energy_with_its_atom_put_in_its_element_eV": 5.47, "the_same_with_no_atom_moved_eV": 5.74, "element_as": "bcc Rb (space group Im-3m)", "change_of_net_moment_muB": null}, "ground_state": {"method": "r²SCAN", "program": "dft", "energy_above_hull_meV_per_atom": 0, "magnetic_order": "none"}, "notes_on_the_results": {"notes": ["Relaxing moves the nearest atoms: 12 O by between 0.01 Å inwards and 0.13 Å outwards.", "It has no moment in this cell, where both spins share an odd number of electrons equally, though a lone vacancy would have at least one unpaired. The crystal's gap in r²SCAN is 4.86 eV, and the vacancy leaves 1.0 holes in the valence band or near it. Electrons or holes crowd the band of so small a cell, and an estimate of that, 0.04 eV, has been taken off the energy.", "Many real oxides, nitrides and halides trap a hole on one or two anions beside a cation's vacancy, and a functional without exact exchange tends to spread it. So such a vacancy's empty levels may lie much deeper in the gap, and nothing here shows that it is a shallow acceptor.", "A learned potential (PET-OMat) gave DFT its first guess, and found no other low minimum by pushing the atoms around this vacancy."]}, "run_times": {"this_property": ["The learned potential PET-OMat, relaxations of a supercell with a vacancy (89 atoms, 1 defect position): 2.9 min on 16 vCPUs (AMD EPYC).", "r²SCAN relaxation in a fixed cell, 2 runs (2×2×2 k-mesh, 5 steps): 19 s (90 atoms) and 21 s (89 atoms) on 16 vCPUs (AMD EPYC).", "r²SCAN single point, 4 runs (89 atoms): from 15 s (2×2×2 k-mesh) to 36 s (3×3×3 k-mesh) on 16 vCPUs (AMD EPYC), summing to 98 s.", "r²SCAN single point, 2 runs (30 atoms): 16 s (24 k-points) and 20 s (81 k-points) on 4 vCPUs (AMD EPYC).", "Together these used 85 vCPU-minutes.", "Its runs, timed or not, include those on the perfect crystal, but not any shared ones behind its element's energy."]}}